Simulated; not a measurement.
{"formula": "SnGe7Te8", "space_group": "R3m", "property": "lattice thermal conductivity", "of": {"temperature_K": 300}, "method": {"name": "the phonons' Boltzmann equation with three-phonon, four-phonon and isotope scattering, and wave-like tunnelling between branches, on forces from r²SCAN+rVV10", "program": "The DFT code, phono3py 4.13 and FourPhonon 1.3, with our own scripts for the force constants", "known_error": "In our test of r²SCAN near 300 K on 44 crystals that are bonded in three dimensions, it lay typically 13% above single crystals' measured values and 50% above polycrystals', and one in ten was off by a factor of 2."}, "notes": ["Those differ slightly, which adds to the error of any difference between the runs, and can by itself fail a check.", "The conductivity is the ordered model's. Scattering by disorder is left out, so the disordered alloy's may be several times lower, above all where it mixes unlike masses.", "The conductivity is a mean over directions, for the perfect lattice as it is at 0 K, whether or not that survives to this temperature.", "The force constants were fitted to the forces in 86 randomly displaced supercells, with Born charges found by perturbation theory with r²SCAN.", "The strongest bonds set the cubic forces' share, which says little of a loosely held atom.", "The carriers' medians are weighted by the heat that each mode carries, and that of the free path needn't be the product of the other two. These medians follow whichever modes still carry the heat, so more scattering can raise them.", "Branches are counted from the lowest at each wavevector.", "The phonons' mesh has 441 wavevectors, and a listed mode's share of the heat is that of all its equivalent wavevectors together. The modes nearest Γ also stand for the longer waves that the mesh misses, so their shares, and those of the lowest frequencies, depend on the mesh.", "Tunnelling between branches is in the conductivity, and is left out of the shares of the heat and of the medians. Tunnelling isn't calculated again for any figure in grains, with one isotope or without four-phonon scattering.", "The grains' walls are taken to scatter every phonon.", "This cell is nearly made up of copies of a smaller one, whose branches it folds together, so tunnelling's share isn't settled. In our test, on structures that a learned potential relaxed and with its forces, practically pure MgO, Si and AlN in cells of 16 to 64 atoms got 11 to 25% less conductivity than in their own cells, and up to 22% of it counted as tunnelling, against under 1%.", "Wavevectors q are in the reciprocal axes of the conventional cell.", "The values leave out spin–orbit coupling.", "The remaining notes are on the crystal's structure and ground state.", "The ground state's two gaps alone don't show whether spin–orbit coupling has inverted the bands."], "caution": "The crystal's structure or ground state is in some doubt; see the notes after the results.", "structure": {"cell": {"a": 8.415, "c": 21.837}, "sites": [["Sn", "3a", 0, 0, 0], ["Ge", "3a", 0, 0, 0.4979], ["Ge", "9b", 0.1672, 0.8328, 0.3267], ["Ge", "9b", 0.1662, 0.8338, 0.8279], ["Te", "3a", 0, 0, 0.2611], ["Te", "3a", 0, 0, 0.7614], ["Te", "9b", 0.1619, 0.8381, 0.5923], ["Te", "9b", 0.1685, 0.8315, 0.0964]], "relaxed_in": "r²SCAN+rVV10", "starting_structure": "an ordered model of a disordered alloy, made by putting other elements into a structure from the Materials Project or the Crystallography Open Database and relaxing it with the learned potential PET-OMat"}, "values": {"conductivity_W_per_m_K": 2.3, "conductivity_by_axis_W_per_m_K": {"a": 2.6, "b": 2.6, "c": 1.8}, "isotopically_pure_conductivity_W_per_m_K": 2.4, "conductivity_in_100_nm_grains_W_per_m_K": 1.9, "lattice_thermal_diffusivity_mm2_per_s": 1.6, "isochoric_heat_capacity_MJ_per_m3_K": 1.45, "heat_carriers": {"median_free_path_nm": 16, "median_speed_km_per_s": 1.6, "median_lifetime_ps": 9.1, "percent_of_heat_capacity_that_carries_half_the_heat": 2.6}, "frequency_below_which_heat_is_carried_cm-1": {"50%": 44, "90%": 112}, "percent_of_heat_by_frequency_cm-1": {"0 to 20": 11, "20 to 40": 33, "40 to 60": 30, "60 to 80": 10, "80 to 100": 5, "100 to 120": 4, "120 to 140": 3, "over 140": 5}, "percent_of_heat_by_branch": {"1": 21, "2": 17, "3": 22, "4": 4, "5": 3, "6": 3, "7 to 48": 30}, "modes_that_carry_the_most_heat": [{"branch": 3, "at": "q = (1/7, 0, 0)", "equivalent_wavevectors": 6, "frequency_cm-1": 25, "speed_km_per_s": 4.0, "lifetime_ps": 22, "percent_of_heat": 4.5}, {"branch": 3, "at": "q = (1/7, 0, 1/3)", "equivalent_wavevectors": 6, "frequency_cm-1": 27, "speed_km_per_s": 3.1, "lifetime_ps": 28, "percent_of_heat": 2.8}, {"branch": 1, "at": "q = (1/7, 0, 0)", "equivalent_wavevectors": 6, "frequency_cm-1": 15, "speed_km_per_s": 2.4, "lifetime_ps": 29, "percent_of_heat": 2.0}, {"branch": 2, "at": "q = (1/7, 0, 0)", "equivalent_wavevectors": 6, "frequency_cm-1": 15, "speed_km_per_s": 2.5, "lifetime_ps": 24, "percent_of_heat": 1.9}, {"branch": 3, "at": "q = (1/7, 1/7, 1/3)", "equivalent_wavevectors": 12, "frequency_cm-1": 46, "speed_km_per_s": 3.4, "lifetime_ps": 10.0, "percent_of_heat": 1.8}, {"branch": 3, "at": "q = (0, 1/7, 1/3)", "equivalent_wavevectors": 6, "frequency_cm-1": 34, "speed_km_per_s": 3.9, "lifetime_ps": 12, "percent_of_heat": 1.7}, {"branch": 3, "at": "q = (1/7, 1/7, 0)", "equivalent_wavevectors": 6, "frequency_cm-1": 41, "speed_km_per_s": 3.4, "lifetime_ps": 16, "percent_of_heat": 1.5}, {"branch": 2, "at": "q = (1/7, 1/7, 1/3)", "equivalent_wavevectors": 12, "frequency_cm-1": 28, "speed_km_per_s": 2.9, "lifetime_ps": 11, "percent_of_heat": 1.5}], "heat_capacity_weighted_anharmonic_linewidth_percent_of_frequency": 1.8, "cubic_forces_at_classical_thermal_displacements_percent_of_harmonic": 23, "four_phonon_percent_of_heat_carrying_phonons_scattering": 12, "tunnelling_percent_of_conductivity": null}, "ground_state": {"method": "r²SCAN+rVV10", "program": "dft", "energy_above_hull_meV_per_atom": 30, "magnetic_order": "none"}, "notes_on_the_results": {"notes": ["The conductivity would be 14% higher without four-phonon scattering, and 1% lower in the relaxation-time approximation.", "Our own correction for the longest sound waves, which phono3py's mesh samples poorly, gives 7% of the conductivity.", "A separate calculation of its harmonic spectrum, by frozen waves, found no imaginary mode at its own wavevectors.", "The remaining notes are on the crystal's structure and ground state.", "In r²SCAN+rVV10, a gap as narrow as this crystal's is often half the real one, or less."]}, "run_times": {"this_property": ["Drawing of randomly displaced supercells: 2 s on 4 vCPUs (Intel Xeon).", "r²SCAN+rVV10 single point, 90 runs: from 19 s (48 atoms, 12 k-points) to 90 s (80 atoms, 16 k-points) on 16 vCPUs (AMD EPYC), summing to 72 min.", "r²SCAN DFPT permittivity and Born charges with their ground state (16 atoms, 108 k-points, 384-point k-mesh for the field's response in a reduced basis): 8.8 min on 16 vCPUs (AMD EPYC).", "r²SCAN DFPT permittivity and Born charges with their ground state (16 atoms, 7×7×7 k-mesh, 7×7×7 k-mesh for the density and further k-points of its own for the field's response): 6.8 min on 16 vCPUs (AMD EPYC).", "phono3py and FourPhonon, phonon Boltzmann transport with three-phonon scattering and randomly sampled four-phonon processes, after a fit of force constants to given forces (16 atoms, 441 three-phonon q-points): 3.2 min on 16 vCPUs (AMD EPYC).", "Together these used 24 vCPU-hours."]}}